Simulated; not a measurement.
{"formula": "RuO4", "space_group": "C2/c", "property": "Bader charges", "method": {"name": "r²SCAN+rVV10, with Bader's analysis of the density", "program": "our DFT code", "known_error": "In our tests on over 100 crystals, our DFT code's and VASP's mean charges of an element differed by 0.01 e in the median, and by about 0.3 e at most, in perchlorates, where our DFT code's match a calculation with all the electrons."}, "notes": ["A Bader charge is not an oxidation state: in a salt it's usually smaller, and in an alloy it also counts how the atoms share the space.", "Our own script averages the atoms' charges, and gives any maximum of the density on a bond between two like atoms of a non-metal or metalloid to those atoms.", "The remaining notes are on the crystal's structure and ground state.", "In a crystal of molecules, the gap in r²SCAN+rVV10 was typically 35 to 45% narrower than by G₀W₀ in our tests."], "structure": {"cell": {"a": 9.104, "b": 4.285, "c": 8.239, "beta": 116.61}, "sites": [["Ru", "4e", 0, 0.2444, 0.25], ["O", "8f", 0.1188, 0.0171, 0.4272], ["O", "8f", 0.1197, 0.4715, 0.1918]], "relaxed_in": "r²SCAN+rVV10", "starting_structure": "a calculated one from the Materials Project"}, "values": {"mean_charges_e": {"Ru": 2.44, "O": -0.61}, "mean_basin_volumes_Å3": {"Ru": 11.0, "O": 15.2}}, "ground_state": {"method": "r²SCAN+rVV10", "program": "our DFT code", "energy_above_hull_meV_per_atom": 89, "magnetic_order": "none"}, "run_times": {"this_property": ["Our DFT code, r²SCAN+rVV10 single point with Bader charges (10 atoms, 288 k-points): 11 s on 16 vCPUs (Intel Xeon)."]}}